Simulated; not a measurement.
{"formula": "Ag5Zn6Al", "space_group": "Immm", "property": "plasma frequency and Fermi velocity", "method": {"name": "r²SCAN", "program": "The DFT code and BoltzTraP2 26.3.1", "known_error": "In our tests on 28 metals, its plasma frequencies missed the measured ones by 13% in the median and were mostly too high, most of all in the magnets Fe and FeSn, at 1.7 and 2.6 times the measured."}, "notes": ["BoltzTraP2 interpolated the bands from 3789 irreducible k-points. The sums over the Fermi surface are at 300 K, without spin–orbit coupling. The plasma frequency is Drude's, unscreened. All electrons are taken to have one mean free path λ, which isn't calculated. Correlations that make electrons heavier are left out."], "values": {"plasma_frequency_eV": 7.89, "rms_fermi_velocity_1e5_m_per_s": 12.6, "resistivity_times_mean_free_path_1e-16_ohm_m2": 10.4, "lowest_plasma_frequency_eV": 7.34, "highest_plasma_frequency_eV": 8.24, "resistivity_times_mean_free_path_along_best_axis_1e-16_ohm_m2": 9.76, "resistivity_times_mean_free_path_along_worst_axis_1e-16_ohm_m2": 11.4}, "structure": {"cell": {"a": 4.061, "b": 7.471, "c": 12.219}, "sites": [["Ag", "2a", 0, 0, 0], ["Ag", "4i", 0, 0, 0.3361], ["Ag", "4j", 0.5, 0, 0.166], ["Zn", "4h", 0, 0.2493, 0.5], ["Zn", "8l", 0, 0.2503, 0.1659], ["Al", "2d", 0.5, 0, 0.5]], "relaxed_in": "r²SCAN", "starting_structure": "a calculated one from the Alexandria database"}, "ground_state": {"method": "r²SCAN", "program": "dft", "energy_above_hull_meV_per_atom": 38, "magnetic_order": "none"}, "notes_on_the_results": {"notes": ["The plasma frequency is 8.24 eV along b, 8.06 along a and 7.34 along c, with a root mean square of 7.89. On their own k-mesh, these sums have 0.23 states per eV and atom at the Fermi level.", "The resistivity times λ is 9.76 × 10⁻¹⁶ Ω m² along b, 10.0 along a and 11.4 along c, with a harmonic mean of 10.4.", "The remaining notes are on the crystal's structure and ground state.", "The crystal's relaxation began in space group C2/m with 12 atoms in the primitive cell, and ended within 0.03 Å of the higher symmetry of space group Immm."]}, "run_times": {"this_property": ["r²SCAN single point with band energies, 13 runs (12 atoms, 288 k-points): from 7 s (bands at 77 k-points) to 65 s (bands at 320 k-points) on 16 vCPUs, summing to 8.0 min.", "BoltzTraP2, band interpolation and Boltzmann transport, 4 runs (12 atoms, 6 bands): from 11 s (77 irreducible k-points) to 17 s (1,319 irreducible k-points) on 4 vCPUs (Intel Xeon), summing to 55 s.", "BoltzTraP2, band interpolation and Boltzmann transport (12 atoms, 6 bands, 3,789 irreducible k-points): 48 s on 32 vCPUs (Intel Xeon).", "Together these used 2.6 vCPU-hours."]}}